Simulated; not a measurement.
{"formula": "La3PtTe2", "space_group": "I4/mmm", "property": "band gap", "method": {"name": "HSE06, without phonons or spin–orbit coupling", "program": "dft", "known_error": "In our tests HSE06 left no gap in two magnets that are measured to have one of about 1 eV or more."}, "notes": ["The calculation keeps the crystal's symmetry, so it could miss a gap that needs orbitals or charges to order, or atoms to pair."], "caution": "Some of these results are doubtful; see the notes after them.", "values": {"band_gap_eV": 0.0}, "structure": {"cell": {"a": 4.54, "c": 18.695}, "sites": [["La", "2a", 0, 0, 0], ["La", "4e", 0, 0, 0.3533], ["Pt", "2b", 0, 0, 0.5], ["Te", "4e", 0, 0, 0.1741]], "relaxed_in": "r²SCAN+rVV10", "starting_structure": "a calculated one from the Alexandria database"}, "ground_state": {"method": "r²SCAN+rVV10", "program": "dft", "energy_above_hull_meV_per_atom": 71, "band_gap_eV": 0.0, "band_gap_with_spin_orbit_eV": 0.0, "magnetic_order": "ferromagnetic", "kind_of_order_is_decided_in_this_method": false}, "notes_on_the_results": {"notes": ["Neither spin has a gap at the Fermi level in HSE06.", "HSE06's run for the gap ends with other moments than the ground state's: the net moment per formula unit goes from 0.20 to 0.60 μB.", "The remaining notes are on the crystal's structure and ground state.", "The magnetic order is undecided, since the lowest states are too close to rank with confidence. DFT often gives a metal weak moments that the real one lacks, so this one's may not be real."]}, "run_times": {"this_property": ["HSE06 single point with band energies (6 atoms, 72 k-points, bands at 7 k-points, spin-polarised): 33 s on 16 vCPUs (AMD EPYC).", "PBEsol+U single point (6 atoms, 25 k-points, spin-polarised): 7 s on 4 vCPUs (AMD EPYC).", "HSE06 single point (6 atoms, 72 k-points, spin-polarised): 25 s on 16 vCPUs (AMD EPYC).", "Together these used 16 vCPU-minutes."]}}